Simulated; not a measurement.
{"formula": "Zn2GeSiN4", "space_group": "I-42m", "property": "relaxed structure and formation energy", "method": {"name": "r²SCAN", "program": "dft", "known_error": "On compounds other than oxides and halides in our tests, it missed measured formation enthalpies by 0.06 eV per atom and volumes by 1.6% on average. Its competing phases and elements may have used any of our builds. Put on one zero, their energies agreed within 0.13 meV per atom in nine of ten, but about one magnetic run in fifty ended in another state."}, "notes": ["A learned potential took the relaxation's first steps, and DFT finished it. No distortion of lower symmetry was looked for, except any that an order of spins or orbitals brings, so the crystal may be unstable against one.", "The hull is built from a list of measured and predicted phases of these elements, in the same method. Most of those were relaxed by a learned potential and then loosely by DFT, which in a few left the potential's cell as it was.", "The formation energy is relative to hcp Zn, diamond Ge, diamond Si and N₂ molecules.", "The gap in r²SCAN is typically 20 to 30% too narrow, by our tests."], "values": {"formation_energy_eV_per_atom": -0.579, "energy_above_hull_meV_per_atom": 73, "cohesive_energy_eV_per_atom": 4.41, "band_gap_eV": 2.22, "gap_is_direct": false, "least_direct_gap_eV": 2.29, "density_g_per_cm3": 5.57, "volume_Å3_per_atom": 10.71, "magnetic_order": "none", "dimensions_of_bonding": 3, "is_polar": false, "nearest_neighbours_Å": {"Si–N": 1.76, "Ge–N": 1.88, "Zn–N": 2.01}, "neighbours": {"Zn": "4 N at 2.01 Å [ZnN₄ tetrahedron, angles 99 to 115°]", "Ge": "4 N at 1.88 Å [GeN₄ tetrahedron, angles 106 to 116°]", "Si": "4 N at 1.76 Å [SiN₄ tetrahedron]", "N": "1 Si at 1.76 Å, 1 Ge at 1.88 Å and 2 Zn at 2.01 Å"}, "shortest_distances_of_other_pairs_Å": {"Zn–Zn": 3.05, "Ge–Si": 3.05, "Zn–Ge": 3.16, "Zn–Si": 3.16}, "lowest_mixture_of_other_formulas": [{"formula": "ZnGeN2", "space_group": "Pna2_1", "share_of_atoms": 0.5, "formation_energy_eV_per_atom": -0.336, "structure_is_from": "the Materials Project"}, {"formula": "ZnSiN2", "space_group": "Pna2_1", "share_of_atoms": 0.5, "formation_energy_eV_per_atom": -0.967, "structure_is_from": "the Materials Project"}], "energy_above_that_mixture_meV_per_atom": 73}, "structure": {"cell": {"a": 4.309, "c": 9.227}, "sites": [["Zn", "4d", 0, 0.5, 0.25], ["Ge", "2a", 0, 0, 0], ["Si", "2b", 0, 0, 0.5], ["N", "8i", 0.2383, 0.2383, 0.3919]], "relaxed_in": "r²SCAN", "before_relaxation": {"source": "a calculated one from the Alexandria database", "space_group": "I-42m", "cell": {"a": 4.353, "c": 9.332}, "sites": [["Zn", "4d", 0, 0.5, 0.25], ["Ge", "2a", 0, 0, 0], ["Si", "2b", 0, 0, 0.5], ["N", "8i", 0.2377, 0.2377, 0.3921]]}}, "notes_on_the_results": {"notes": ["Through its 4 N, Zn shares corners with 4 Zn (Zn–N–Zn 99°), 4 Ge and 4 Si. Through its 4 N, Ge shares corners with 8 Zn and 4 Si. Through its 4 N, Si shares corners with 8 Zn and 4 Ge.", "Another structure of this formula, one from the Materials Project in space group P2_1, lies 67 meV per atom below the crystal. That structure has a formation energy of −0.646 eV per atom and 10.8 Å³ per atom, and is listed with 16 atoms in its primitive cell. On its own mesh of k-points, that structure's gap is 3.2 eV in r²SCAN.", "No moments survive from a start with parallel spins.", "The band gap is indirect, from the zone-boundary point k = (0.5, 0.5, 0) to Γ. The least direct gap lies at Γ. Here k is in the reciprocal axes of the conventional cell."]}, "run_times": {"relaxation_and_ground_state": ["The learned potential PET-MAD, first guess at the structure, which DFT may not use (8 atoms): 13 s on 4 vCPUs (Intel Xeon).", "r²SCAN single point, 2 runs (8 atoms): 9 s (432 k-points) and 12 s (128 k-points, spin-polarised) on 4 vCPUs (AMD EPYC).", "r²SCAN relaxation (8 atoms, 128 k-points, 4 steps): 9 s on 4 vCPUs (AMD EPYC).", "r²SCAN single point with band energies, 2 runs (8 atoms, 128 k-points): 7 s (bands at 7 k-points) and 11 s (bands at 70 k-points) on 4 vCPUs (AMD EPYC).", "Together these used 4.1 vCPU-minutes."]}}